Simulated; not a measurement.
{"title": "CH₃Cl breaking its C–Cl bond, on bare GaSb(110)", "sort": "an etchant's dissociation", "process": "chemical etching, by neutral molecules or atoms in a vacuum, with no ions, light or solvent", "equation": "the surface + CH₃Cl(g) → CH₃ (on 1 Sb) + Cl (on 1 Ga)", "notation": "A star marks an atom that is bound to the rest of the solid, a dot a dangling bond, and (g) one molecule or atom in the gas.", "surface": "bare GaSb(110).", "molecules": ["CH₃Cl, chloromethane"], "series": [{"series": "A molecule breaks one of its bonds on a bare surface (the surface: bare GaSb(110))", "what_changes": "the etchant", "here": "CH₃Cl"}, {"series": "A molecule breaks one of its bonds on a bare surface (the etchant: CH₃Cl)", "what_changes": "the surface and its site", "here": "bare GaSb(110)"}], "method": {"slab": "The slab was cut from the bulk crystal, with 5 atomic layers and a bare, relaxed back. The lowest 2 are held. For this record DFT relaxed all but the 24 held atoms of the slab's 60 (Ga₃₀Sb₃₀), in a periodic cell of 12.95 by 12.21 Å at 90° (1.58 nm²) that is 25 Å high. The cell's sides and the held atoms' places were set beforehand, with our DFT code, another plane-wave PAW code.", "dft": "Plane-wave PAW DFT in VASP 6.6.1, with a cutoff of 500 eV, a 2×2 mesh of k-points shifted from Γ by 0.5 and 0.5 of a step, Gaussian smearing of 0.01 eV and a dipole correction. Each gas is one molecule in a box, at the same cutoff. The PAW datasets are VASP's C_GW_new, Cl_h, Ga_d, H_GW and Sb_GW, whose projectors are applied in real space on slabs. Structures were converged on r²SCAN+rVV10's own forces, to 0.045 eV/Å unless a doubt says otherwise, by our optimiser, in which a learned potential only chooses the next point. Each energy is then a single point from a fresh start, with its total moment held at a whole number. Where a closed shell on a slab had orbitals that polarise easily, or a narrow gap, a start with opposed moments was tried too, and a triplet if that won, if the gap was narrow or, in r²SCAN+rVV10, if one atom had filled and empty levels close together. A molecule with a small gap was tried at other total moments. Other methods began from r²SCAN+rVV10's moments, and on a slab kept an open shell's total. The lowest state is given, and that search can miss a lower one. The values in HSE06-D3(BJ), rev-vdW-DF2 and RPBE are such single points on r²SCAN+rVV10's structures, and not those methods' own minima or saddles. RPBE has no dispersion term, so can put a state that dispersion binds, as it does a large adsorbed molecule, far too high. The values on a finer k-mesh are single points on the same structures. Short launches in RPBE start each run, seed its spins, and print the charges of r²SCAN+rVV10's orbitals, which they then hold still. Their energies and forces, of which VASP can warn, aren't used. HSE06's exact exchange is on VASP's coarser grid (PRECFOCK = Fast), which by an estimate puts about 1% of such cases off by 0.02 to 0.05 eV, or over 10% of a small value.", "search": "Paths were searched with the potential PET-MAD (PET-MAD-S 1.6, learned from r²SCAN without spin), with D3(BJ) added. From 3 choices of reacting atoms it relaxed 107 poses with the bonds half made, tried to climb from 19 of them to saddles, and drove the bonds from 10 other starts, and found 26 paths, repeats included. The choices were of these sorts: with only Cl drawn to Ga; with Cl drawn to Ga and C to Sb; with Cl drawn to Ga and C to Ga. 5 of the lowest paths were then tried in DFT. The record gives one that runs downhill from the gas if there is one, and otherwise the lowest, preferring those without side reactions. Each saddle has a negative curvature in DFT, and was followed down on both sides. A lower path, or another reaction altogether, may exist. Any barrier between the gas and the path's start wasn't searched for in DFT. Beside those counts, a second search from 34 new starts, with another learned potential, offered DFT two further paths. The path that is given came from it. The lowest product was sought from poses of the whole gas, and then by 191 relaxations in another learned potential, with the fragments set down at random sites or as in like cases' products. DFT relaxed 4 of the forms that those searches gave. The times that are listed leave out those searches' runs on the potentials.", "zero_point_terms": "They are harmonic, from the vibrations of 9 atoms at and around the reacting bonds, with all the others held. DFT's are from central differences of 0.03 Å, which soften the turning of an X–H, so that a free H₂'s or HF's reads up to about 200i cm⁻¹. "}, "known_errors": ["This sort of step hasn't been checked against measurements. Where 17 saddles from the same search were set against experiments, mostly for small molecules on silicon and metals, r²SCAN+rVV10's energy from the gas was off by 0.38 eV on average (70% of their mean size), and too low in 16. These checks, and any counts of repeated searches, are from calculations in our DFT code, another code. The quickest 26 of 28 steps that were searched afresh in both codes had the same sort of outcome, though in one a search found only a part of the path. Their r²SCAN+rVV10 barriers and other energies differed by a mean 0.018 eV (under 2%), and by at most 0.05 eV but for two reaction energies (0.13 and 0.28 eV), whose searches probably found different products. The other 2 weren't compared.", "In a random 44 steps with a whole barrier, a harder search from another seed moved that by a mean 0.04 eV (3%), and lowered no highest saddle by over 0.05 eV, but in two it found only a barrier 0.3 or 0.5 eV (5 or 48%) higher. Of eight with a partial or stray path, it lowered one by 1.05 eV (75% of those barriers' mean). Of 11 with no barrier, it gave a saddle in one. ", "Energies are electronic ones, extrapolated to no smearing, with no zero-point, thermal or entropy terms and no spin–orbit coupling. They hold for this slab and coverage, and the slab's size wasn't varied for this case.", "The usual search tries only some starts, at nearby pairs of sites, so for a dissociation it can miss a much easier route, such as an attack from another side or by a farther atom."], "reacting_bonds": {"mechanism_searched": "One C–Cl bond parts. The halves were drawn towards open atoms of the surface, but are free to end anywhere, or to part further.", "site_and_mechanism": "with only Cl drawn to Ga", "bonds_to_break": ["Cl65–C61"], "pairs_that_the_search_drew_together": ["Ga49–Cl65"]}, "outcome": "One saddle was found on the path. The lowest product found with no other bond of the gas parted is another form of CH₃ (on 1 Sb) + Cl (on 1 Ga).", "values": [{"quantity": "barrier", "definition": "The energy of the saddle less that of the path's start.", "eV": {"r²SCAN+rVV10": 0.5, "HSE06-D3(BJ)": 0.62, "rev-vdW-DF2": 0.49, "RPBE": 0.69, "r²SCAN+rVV10 on a finer k-mesh": 0.5}, "agreement": "The slab's 3 methods with dispersion span 0.13 eV, or 26% of r²SCAN+rVV10's value.", "zero_point_term_to_add_eV": {"r²SCAN+rVV10": -0.03}}, {"quantity": "saddle's energy from the gas", "definition": "The energy of the saddle less that of the reactants apart. It's negative where the saddle lies below the gas's level.", "eV": {"r²SCAN+rVV10": 0.02, "HSE06-D3(BJ)": 0.07, "rev-vdW-DF2": 0.07, "RPBE": 0.8, "r²SCAN+rVV10 on a finer k-mesh": 0.02}, "agreement": "The slab's 3 methods with dispersion agree on the sign, and span 0.05 eV.", "zero_point_term_to_add_eV": {"r²SCAN+rVV10": -0.01}}, {"quantity": "reverse barrier", "definition": "The energy of the saddle less that of the path's end.", "eV": {"r²SCAN+rVV10": 1.46, "HSE06-D3(BJ)": 1.57, "rev-vdW-DF2": 1.37, "RPBE": 1.51, "r²SCAN+rVV10 on a finer k-mesh": 1.46}, "agreement": "The slab's 3 methods with dispersion span 0.20 eV, or 14% of r²SCAN+rVV10's value.", "zero_point_term_to_add_eV": {"r²SCAN+rVV10": 0.01}}, {"quantity": "largest rise", "definition": "Each method's own largest rise from one state to a later one, between the reactants and the products, among the states that it calculated. In r²SCAN+rVV10 it's from the path's start to the saddle.", "eV": {"r²SCAN+rVV10": 0.5, "HSE06-D3(BJ)": 0.62, "rev-vdW-DF2": 0.49, "RPBE": 0.8, "r²SCAN+rVV10 on a finer k-mesh": 0.5}, "agreement": "The slab's 3 methods with dispersion span 0.13 eV, or 26% of r²SCAN+rVV10's value.", "zero_point_term_to_add_eV": {"r²SCAN+rVV10": -0.03}}, {"quantity": "adsorption energy", "definition": "The energy of the path's start less that of the reactants apart. It's negative where the gas binds, before it reacts. Only places near the reacting sites were searched.", "eV": {"r²SCAN+rVV10": -0.48, "HSE06-D3(BJ)": -0.55, "rev-vdW-DF2": -0.42, "RPBE": 0.1, "r²SCAN+rVV10 on a finer k-mesh": -0.48}, "agreement": "The slab's 3 methods with dispersion agree on the sign, and span 0.13 eV, or 27% of r²SCAN+rVV10's value. RPBE, without dispersion, has the opposite sign to r²SCAN+rVV10.", "zero_point_term_to_add_eV": {"r²SCAN+rVV10": 0.02}}, {"quantity": "reaction energy", "definition": "The energy of the path's end less that of the reactants apart. It's negative where the step releases energy. The product is the minimum in which this path ends, and may not be the lowest.", "eV": {"r²SCAN+rVV10": -1.44, "HSE06-D3(BJ)": -1.5, "rev-vdW-DF2": -1.3, "RPBE": -0.72, "r²SCAN+rVV10 on a finer k-mesh": -1.44}, "agreement": "The slab's 3 methods with dispersion agree on the sign, and span 0.20 eV, or 14% of r²SCAN+rVV10's value. RPBE, without dispersion, has the same sign as r²SCAN+rVV10.", "zero_point_term_to_add_eV": {"r²SCAN+rVV10": -0.02}}, {"quantity": "reaction energy to the lowest product found", "definition": "The energy of the same bond's splitting, to the lowest product of a separate search over sites and conformers, which a learned potential proposed and DFT relaxed. No path to that product was calculated. This case's series take this value. In it C61 is bonded to H64, H62, H63 and Sb55; Cl65 is bonded to Ga49.", "eV": {"r²SCAN+rVV10": -1.69, "HSE06-D3(BJ)": -1.77, "rev-vdW-DF2": -1.52, "RPBE": -0.98, "r²SCAN+rVV10 on a finer k-mesh": -1.7}, "agreement": "The slab's 3 methods with dispersion agree on the sign, and span 0.25 eV, or 15% of r²SCAN+rVV10's value. RPBE, without dispersion, has the same sign as r²SCAN+rVV10."}], "rate_constants": {"about": "log₁₀ of rates in s⁻¹ over one saddle at one site, by harmonic transition-state theory. Each takes its method's energies, and r²SCAN+rVV10's quantum vibrations of the atoms that the zero-point terms cover, with those under 50 cm⁻¹ raised to that. The spread is that of the methods with dispersion. It isn't the whole error, since tunnelling, other paths, anharmonic motion and the other atoms' entropy are left out. None is given where a barrier is too low for the theory, or from a molecule that the method binds by under 3kT. They haven't been checked against measurements, and aren't rates of growth or etching.", "tables": [{"of": "From the gas over the saddle. It's for a free site and an ideal gas at 1 Torr, and holds while adsorbed molecules mostly desorb again. None is given where they would mostly fill the site.", "rates": [{"celsius": 25, "log10_per_second": {"r²SCAN+rVV10": 1.2, "HSE06-D3(BJ)": 0.3, "rev-vdW-DF2": 0.3, "RPBE": -12.0}, "spread_in_decades": 0.9}, {"celsius": 250, "log10_per_second": {"r²SCAN+rVV10": 1.5, "HSE06-D3(BJ)": 1.1, "rev-vdW-DF2": 1.0, "RPBE": -5.9}, "spread_in_decades": 0.5}, {"celsius": 600, "log10_per_second": {"r²SCAN+rVV10": 2.0, "HSE06-D3(BJ)": 1.7, "rev-vdW-DF2": 1.7, "RPBE": -2.5}, "spread_in_decades": 0.3}]}, {"of": "From the path's start over the saddle. The molecule can desorb instead, so this doesn't rank gases by how readily they react.", "rates": [{"celsius": 25, "log10_per_second": {"r²SCAN+rVV10": 3.7, "HSE06-D3(BJ)": 1.6, "rev-vdW-DF2": 3.9, "RPBE": null}, "spread_in_decades": 2.3}, {"celsius": 250, "log10_per_second": {"r²SCAN+rVV10": 7.1, "HSE06-D3(BJ)": 5.9, "rev-vdW-DF2": 7.2, "RPBE": null}, "spread_in_decades": 1.3}, {"celsius": 600, "log10_per_second": {"r²SCAN+rVV10": 8.9, "HSE06-D3(BJ)": 8.2, "rev-vdW-DF2": 9.0, "RPBE": null}, "spread_in_decades": 0.8}]}, {"of": "Backwards from the path's end over the saddle. ", "rates": [{"celsius": 25, "log10_per_second": {"r²SCAN+rVV10": -13.0, "HSE06-D3(BJ)": -14.7, "rev-vdW-DF2": -11.4, "RPBE": -13.9}, "spread_in_decades": 3.3}, {"celsius": 250, "log10_per_second": {"r²SCAN+rVV10": -2.3, "HSE06-D3(BJ)": -3.3, "rev-vdW-DF2": -1.4, "RPBE": -2.8}, "spread_in_decades": 1.9}, {"celsius": 600, "log10_per_second": {"r²SCAN+rVV10": 3.4, "HSE06-D3(BJ)": 2.8, "rev-vdW-DF2": 3.9, "RPBE": 3.1}, "spread_in_decades": 1.1}]}]}, "states": {"about": "All of these are r²SCAN+rVV10's, unless a key names another method. An atom's number is its place in the cell, and a bonded neighbour is any atom within about 1.3 times the sum of the covalent radii, which at a saddle can be a mere contact. Energies count from the surface before the step, with any arriving gas far away. An imaginary wavenumber is from DFT's curvature along a direction that the optimiser's model gave, so its size is roughly a lower limit. Stiff vibrations are the harmonic ones above 1300 cm⁻¹, of the atoms around the reacting bonds alone. A slab's gap and edges are those of the whole thin slab at its k-points, surface states and underside included, so they aren't the material's own. Those points omit Γ, so they can overstate even the slab's gap, and serve only to compare states. Where a molecule has no bound empty level, its LUMO is a state of its box. The dipole is the whole cell's, and is positive where its positive end is on top. Bader's charges are from VASP's smooth valence density, in basins that critic2 found, and in tests lay up to 0.23 e from those of our DFT code (about 6% of Si's, and 10% of H's). ", "in_order": [{"state": "the surface before the step", "is": "a minimum", "bonded_neighbours_Å": {"Ga49": "Sb43 2.62, Sb59 2.63, Sb55 2.63"}, "bader_charges_e": {"Ga49": 0.32}, "gap_eV": {"r²SCAN+rVV10": 1.33, "HSE06-D3(BJ)": 1.67}, "band_edges_from_the_vacuum_eV": {"r²SCAN+rVV10": {"highest_filled": -5.12, "lowest_empty": -3.79}, "HSE06-D3(BJ)": {"highest_filled": -5.24, "lowest_empty": -3.57}}, "dipole_e_Å": 0.0}, {"state": "the arriving gas", "is": "a molecule of CH₃Cl", "lengths_Å": {"Cl65–C61": 1.78}, "stiff_vibrations_per_cm": [1367, 1470, 1471, 3061, 3165, 3166], "bonded_neighbours_Å": {"C61": "H62 1.09, H63 1.09, H64 1.09, Cl65 1.78", "Cl65": "C61 1.78"}, "bader_charges_e": {"C61": 0.17, "Cl65": -0.28}, "homo_lumo_gap_eV": {"r²SCAN+rVV10": 7.01, "HSE06-D3(BJ)": 7.53}}, {"state": "the path's start", "is": "a minimum", "energy_eV": -0.48, "lengths_Å": {"Cl65–C61": 1.79, "Ga49–Cl65": 2.72}, "stiff_vibrations_per_cm": [1356, 1446, 1450, 3052, 3159, 3185], "bonded_neighbours_Å": {"Ga49": "Sb43 2.63, Sb59 2.65, Sb55 2.65, Cl65 2.72", "C61": "H62 1.09, H64 1.09, H63 1.09, Cl65 1.79", "Cl65": "C61 1.79, Ga49 2.72"}, "bader_charges_e": {"Ga49": 0.41, "C61": 0.12, "Cl65": -0.3, "sum over the atoms from the gas": 0.01}, "gap_eV": {"r²SCAN+rVV10": 1.33, "HSE06-D3(BJ)": 1.67}, "dipole_e_Å": 0.34}, {"state": "the saddle", "is": "a saddle", "energy_eV": 0.02, "lengths_Å": {"Cl65–C61": 2.17, "Ga49–Cl65": 2.41}, "imaginary_wavenumber_per_cm": 409, "stiff_vibrations_per_cm": [1357, 1380, 3089, 3287, 3297], "bonded_neighbours_Å": {"Ga49": "Cl65 2.41, Sb59 2.64, Sb55 2.66, Sb43 2.69", "C61": "H62 1.08, H64 1.08, H63 1.08, Cl65 2.17", "Cl65": "C61 2.17, Ga49 2.41"}, "bader_charges_e": {"Ga49": 0.51, "C61": -0.16, "Cl65": -0.46, "sum over the atoms from the gas": -0.23}, "gap_eV": {"r²SCAN+rVV10": 1.3, "HSE06-D3(BJ)": 1.63}, "dipole_e_Å": 0.05}, {"state": "the path's end", "is": "a minimum", "energy_eV": -1.44, "lengths_Å": {"Cl65–C61": 3.53, "Ga49–Cl65": 2.24}, "stiff_vibrations_per_cm": [1427, 1430, 3040, 3140, 3168], "bonded_neighbours_Å": {"Ga49": "Cl65 2.24, Sb43 2.66, Sb59 2.66, Sb55 2.68", "C61": "H62 1.09, H64 1.09, H63 1.09, Sb56 2.16", "Cl65": "Ga49 2.24"}, "bader_charges_e": {"Ga49": 0.63, "C61": -0.36, "Cl65": -0.66, "sum over the atoms from the gas": -0.86}, "gap_eV": {"r²SCAN+rVV10": 1.25, "HSE06-D3(BJ)": 1.59}, "dipole_e_Å": -0.11, "other_bonds_since_the_reactants": "Sb56–C61 formed"}]}, "structures": {"about": "Positions in Å of the reacting groups and the atoms that hold them, with the vacuum along +z. The minima and saddles are r²SCAN+rVV10's. The slab is periodic in its plane, so two bonded atoms may be printed a cell apart.", "the path's start": "Sb43 4.32 1.50 12.75; Ga49 4.33 3.41 14.57; Sb55 6.49 4.80 15.18; Sb56 6.48 -1.36 15.17; Sb59 2.16 4.79 15.19; C61 5.83 1.77 17.57; H62 6.06 0.74 17.82; H63 6.57 2.16 16.87; H64 5.75 2.40 18.45; Cl65 4.24 1.78 16.75", "the saddle": "Sb43 4.32 1.56 12.85; Ga49 4.27 3.43 14.77; Sb55 6.48 4.85 15.19; Sb56 6.52 -1.54 15.04; Sb59 2.11 4.89 15.19; C61 5.44 0.64 16.35; H62 4.61 0.18 15.83; H63 6.17 1.22 15.80; H64 5.69 0.28 17.34; Cl65 4.19 2.33 16.91", "the path's end": "Sb43 4.29 1.57 12.79; Ga49 4.26 3.23 14.87; Sb55 6.43 4.76 15.24; Sb56 6.52 -1.64 14.80; Sb59 2.15 4.83 15.19; C61 6.82 -0.39 16.54; H62 5.86 -0.01 16.87; H63 7.45 0.44 16.23; H64 7.31 -0.98 17.30; Cl65 4.07 1.82 16.61"}, "run_times": ["search for the step's paths with the learned potential PET-MAD and D3(BJ) (65 atoms): 1,421 s on 16 vCPUs (AMD EPYC).", "starts for a second search with the learned potential PET-MAD and D3(BJ) (65 atoms): 139 s on 8 vCPUs (AMD EPYC).", "searches for saddles and their ends with a learned potential, and not DFT (65 atoms): 72 s on one shared H100.", "single points on a second search's paths with the learned potential PET-MAD and D3(BJ) (65 atoms): 25 s on 4 vCPUs (AMD EPYC).", "r²SCAN+rVV10 relaxation in VASP, with the learned potential PET-MAD choosing the steps, 7 runs (60 to 65 atoms): 594 to 1,498 s each on 32 vCPUs (AMD EPYC, Intel Xeon).", "r²SCAN+rVV10 single point in VASP, after a rough start in RPBE, 15 runs (60 to 65 atoms): 1,158 to 4,171 s each on 32 vCPUs (AMD EPYC, Intel Xeon).", "r²SCAN+rVV10 relaxation of a molecule in VASP, with the learned potential PET-MAD choosing the steps (5 atoms): 103 s on 8 vCPUs (AMD EPYC).", "r²SCAN+rVV10 single point of a molecule in VASP, after a rough start in RPBE, 2 runs (5 atoms): 35 to 135 s each on 8 vCPUs (AMD EPYC, Intel Xeon).", "r²SCAN+rVV10 search for saddles and their ends in VASP, with the learned potential PET-MAD choosing the steps (65 atoms): 47,708 s on 32 vCPUs (AMD EPYC).", "rev-vdW-DF2 single point in VASP, after a rough start in RPBE, 5 runs (60 to 65 atoms): 799 to 976 s each on 32 vCPUs (AMD EPYC, Intel Xeon).", "RPBE single point in VASP, after a rough start in RPBE, 5 runs (60 to 65 atoms): 696 to 998 s each on 32 vCPUs (AMD EPYC, Intel Xeon).", "HSE06-D3(BJ) single point in VASP, after a rough start in RPBE, 5 runs (60 to 65 atoms): 2,830 to 12,234 s each on 32 vCPUs (AMD EPYC, Intel Xeon).", "a run of VASP that needed more memory, 2 runs (60 to 65 atoms): 1,755 to 2,148 s each on 32 vCPUs (Intel Xeon).", "rev-vdW-DF2 single point of a molecule in VASP, after a rough start in RPBE (5 atoms): 41 s on 8 vCPUs (AMD EPYC).", "RPBE single point of a molecule in VASP, after a rough start in RPBE (5 atoms): 19 s on 8 vCPUs (AMD EPYC).", "HSE06-D3(BJ) single point of a molecule in VASP, after a rough start in RPBE (5 atoms): 31 s on 8 vCPUs (AMD EPYC).", "a single point in VASP, with no result as it ran out of memory, 3 runs: 1,310 to 1,934 s each on 32 vCPUs (AMD EPYC, Intel Xeon).", "r²SCAN+rVV10 force constants by finite differences in VASP, 4 runs (60 to 65 atoms): 3,605 to 13,028 s each on 32 vCPUs (AMD EPYC, Intel Xeon).", "r²SCAN+rVV10 force constants by finite differences in VASP (5 atoms): 600 s on 8 vCPUs (AMD EPYC)."]}